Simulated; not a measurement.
{"material": "amorphous Zn₇₅Hf₂₅ oxide", "nominal_atomic_percent": {"Hf": 11.11, "O": 55.56, "Zn": 33.33}, "how_its_cells_were_made": "The learned potential PET-MAD-S 1.6 cooled 6 melts of about 99 atoms (starting temperature 3400 to 4300 K) at 75 to 95 K/ps, with its pressure corrected to DFT's, to 45% of their starting temperature, and then to 300 K in a few ps. VASP, in r²SCAN+rVV10 without spin, then relaxed each glass's atoms and volume at 0 K. Springs kept the hot anions from pairing. So fast a quench leaves more disorder than a real glass has, and the composition may really crystallise or unmix.", "cell": "Number 2 of 6. One cell's values scatter about the glass's.", "atoms_in_the_cell": {"Hf": 11, "O": 55, "Zn": 33}, "structure": {"method": "A learned potential's quench, last relaxed in r²SCAN+rVV10 by our DFT code.", "cubic_cell_side_angstrom": 10.673, "positions_angstrom": {"Hf": [[7.39, 6.53, 8.09], [8.76, 10.24, 0.24], [6.75, 2.23, 0.28], [6.24, 9.91, 6.74], [1.25, 1.32, 9.04], [4.38, 7.19, 9.18], [6.37, 7.39, 1.38], [6.51, 10.28, 2.99], [0.89, 3.02, 1.19], [8.45, 5.04, 2.44], [0.59, 10.53, 3.02]], "O": [[5.08, 3.22, 3.31], [5.43, 6.08, 7.8], [2.04, 7.03, 2.05], [7.22, 4.02, 1.17], [6.86, 6.16, 3.12], [8.15, 3.53, 3.86], [6.44, 6.66, 10.03], [7.79, 5.21, 6.63], [7.34, 0.62, 9.85], [4.83, 5.89, 1.52], [0.16, 3.8, 5.18], [10.11, 9.46, 1.56], [4.6, 0.54, 6.6], [8.72, 8.76, 9.63], [8.0, 3.08, 9.42], [2.2, 9.77, 1.89], [2.84, 3.22, 5.5], [2.26, 1.68, 0.41], [4.73, 6.17, 4.88], [1.86, 6.67, 5.23], [0.74, 1.55, 7.17], [2.26, 4.0, 2.21], [8.46, 6.93, 1.41], [9.72, 6.07, 3.78], [3.04, 7.77, 7.85], [2.56, 9.46, 5.73], [0.06, 8.2, 7.37], [10.08, 0.84, 4.41], [5.3, 8.45, 2.79], [8.14, 10.63, 7.21], [5.03, 0.92, 0.47], [5.23, 8.78, 5.55], [9.14, 5.87, 9.05], [7.68, 1.04, 1.88], [0.63, 3.31, 9.83], [0.69, 7.4, 10.06], [10.01, 4.38, 1.25], [0.23, 8.73, 3.92], [7.66, 8.88, 3.87], [5.78, 3.2, 6.44], [1.04, 4.88, 7.58], [4.66, 0.35, 3.2], [3.3, 5.63, 9.91], [4.52, 8.29, 0.22], [10.52, 1.52, 1.92], [10.12, 0.63, 9.72], [2.1, 1.15, 3.73], [7.01, 9.34, 1.07], [7.51, 8.11, 7.0], [2.27, 10.3, 8.98], [6.93, 0.69, 4.79], [2.94, 2.55, 8.47], [5.38, 3.3, 9.91], [5.34, 9.24, 8.44], [8.84, 2.55, 6.89]], "Zn": [[3.23, 2.89, 3.61], [1.06, 8.38, 0.99], [8.71, 1.36, 8.52], [3.56, 8.33, 2.04], [2.27, 4.35, 8.95], [5.62, 9.95, 10.25], [8.98, 1.95, 3.1], [5.71, 4.91, 0.09], [0.15, 6.42, 8.17], [9.1, 9.08, 7.74], [9.46, 4.19, 10.02], [0.92, 8.44, 5.68], [7.3, 3.47, 7.6], [10.56, 3.37, 7.14], [2.92, 5.54, 1.18], [3.65, 10.63, 4.74], [1.8, 4.84, 5.68], [5.4, 5.03, 6.17], [5.16, 5.1, 3.28], [6.3, 2.53, 4.57], [9.11, 4.66, 5.26], [9.18, 7.98, 3.25], [3.43, 9.88, 7.5], [4.0, 2.39, 6.82], [8.71, 0.99, 5.68], [3.9, 2.14, 10.08], [6.23, 7.53, 4.45], [9.47, 7.19, 10.52], [3.45, 0.6, 1.68], [1.44, 8.61, 8.76], [1.06, 1.98, 5.24], [0.92, 6.61, 3.55], [3.56, 7.58, 5.74]]}}, "density": {"method": "The volume that VASP's r²SCAN+rVV10 gave after the learned potential's quench.", "known_error": "It was 4% from the measured density (root mean square) in 45 oxide glasses and dense films.", "g_per_cm3": 6.83}, "thermal_conductivity": {"method": "Calculated by the harmonic theory of Allen and Feldman, in r²SCAN+rVV10 without spin, by our plane-wave PAW DFT code. That relaxed the cell's atoms again at its volume, to 0.003 eV/Å, and found its force constants by perturbation theory, at 500 eV and Γ. They were interpolated to 4×4×4 wavevectors, with the long-ranged forces of the Born charges. A mode's diffusivity sums its couplings to the others by the heat flux, and we gave that sum's delta function a Gaussian's standard deviation of 0.95 meV, which is four spacings of the lower half of the modes. The modes have Bose–Einstein statistics, and the structure is frozen at every temperature. Anharmonicity, the long free paths of sound waves, any electrons' heat and a film's interfaces are left out.", "known_error": "It usually reads low, and it failed its check on films. For about 55 bulk oxide glasses at room temperature, it gave a median 0.8 of the measured value, and 0.65 to 1.1 for eight in ten. About a quarter of those were measured as diffusivities, which we multiplied by our own heat capacities. For 19 oxide and nitride films the median was 0.8 too, but that range was 0.5 to 1.6, and it predicted the changes between one laboratory's films no better than assuming none. In–Zn and In–Ga–Zn oxides read 0.45 to 0.75, and no oxide of Hf or Zr could be checked. Other temperatures are nearly unchecked, and the cold values can be much lower still, as Si₃N₄'s was at 100 K.", "at_300_k_w_per_m_k": 0.759, "along_x_y_and_z_at_300_k_w_per_m_k": [0.784, 0.792, 0.702], "by_temperature_w_per_m_k": {"100 K": 0.423, "150 K": 0.555, "200 K": 0.649, "250 K": 0.714, "300 K": 0.759, "400 K": 0.814, "500 K": 0.844, "600 K": 0.862}}, "dielectric_response": {"method": "Perturbation theory in r²SCAN+rVV10 by our DFT code, on a shifted 2×2×2 mesh, with the ions' part from the harmonic modes at Γ. One soft mode can dominate that part in a cell.", "known_error": "These weren't themselves checked against measurements. In 356 oxide cells both constants were a median 2% above those of a method in VASP, whose static constant erred by about 25% against measured oxides. That one was 1.6 to 1.8 times too high for five of nine films with much La or Zr, and only 0.4 to 0.6 of the four highest measured constants, those of Nb₂O₅, SrTa₂O₆, LaLuO₃ and a bismuth borate.", "electronic_dielectric_constant": 4.1, "static_dielectric_constant": 15.2, "mean_born_charges_e": {"Hf": 4.78, "O": -2.22, "Zn": 2.11}}, "run_times": ["r²SCAN+rVV10 relaxation, perturbation theory with a field and Allen–Feldman sums in our DFT code (99 atoms): 653 s on 16 vCPUs (AMD EPYC)."]}